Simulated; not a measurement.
{"formula": "NaPbAlF6", "space_group": "P-31c", "property": "refractive index and optical absorption", "method": {"name": "r²SCAN with spin–orbit coupling, by independent particles, with the shift that would give HSE06's gap without the coupling, and without excitons, local fields or phonons", "program": "dft", "known_error": "In our tests it missed 15 measured gaps of compounds of Tl, Pb or Bi by 0.4 eV on average, mostly too low, and eight refractive indices were 4% too high."}, "notes": ["Each transition is smeared by 0.1 eV, which limits how well an onset is placed.", "In our tests on five halides of Tl or Pb, HSE06's gap with the coupling was 0.4 to 1.0 eV narrower than the measured one.", "The remaining notes are on the crystal's structure and ground state.", "Without spin–orbit coupling, the gap in r²SCAN of a halide of Tl or Pb is typically about 10% too narrow.", "With spin–orbit coupling a gap in r²SCAN is usually too narrow, so it needn't be nearer the real one than the gap without."], "values": {"refractive_index_at_long_wavelengths": 1.53, "electronic_permittivity": 2.34, "refractive_index_at_589_nm": 1.55, "birefringence_at_long_wavelengths": 0.0, "birefringence_at_589_nm": 0.0, "abbe_number": 45, "onset_of_direct_absorption_at_1_per_μm_eV": 6.1, "onset_above_band_gap_eV": 0.01, "onset_of_direct_absorption_at_10_per_μm_eV": 6.33, "direct_absorption_at_589_nm_per_μm": 0, "efficiency_of_an_ideal_solar_cell_0.5_μm_thick_by_direct_absorption_percent": 0.0}, "structure": {"cell": {"a": 5.466, "c": 9.888}, "sites": [["Na", "2c", "1/3", "2/3", 0.25], ["Pb", "2b", 0, 0, 0], ["Al", "2d", "2/3", "1/3", 0.25], ["F", "12i", 0.0585, 0.3959, 0.6453]], "relaxed_in": "r²SCAN", "starting_structure": "a calculated one from the Alexandria database"}, "ground_state": {"method": "r²SCAN", "program": "dft", "energy_above_hull_meV_per_atom": 20, "magnetic_order": "none"}, "notes_on_the_results": {"notes": ["Every transition is moved up by 0.98 eV, which without the coupling would make the least direct gap 6.70 eV, as in HSE06. The coupling narrows r²SCAN's least direct gap by 0.60 eV, to 5.12 eV, which the shift makes 6.10 eV. It narrows r²SCAN's band gap by 0.60 eV, and the same change turns the 6.69 eV in HSE06 into 6.08 eV.", "The polarisations' onsets lie close together: their spread, from where one reaches 1 per μm to where all do, is 0.07 eV.", "Up to 13 eV, the mean ε₂, smoothed by 0.1 eV, has peaks of 2.6 at 6.7 eV, 3.7 at 8.4 eV, 1.9 at 10.0 eV and 0.75 at 12.7 eV.", "Without the coupling, by the same functional and shift, absorption would reach 1 per μm at 6.73 eV, which is 0.04 eV above its band gap of 6.69 eV; the spread between polarisations would be 0.40 eV; the index at 589 nm would be 1.53; the Abbe number would be 52.2; a film's efficiency would be 0.0%."]}, "run_times": {"this_property": ["r²SCAN single point, 2 runs (18 atoms): 10 s (48 k-points) and 25 s (196 k-points) on 4 vCPUs (Intel Xeon).", "HSE06 single point with band energies (18 atoms, 32 k-points, bands at 1 k-point): 30 s on 16 vCPUs (Intel Xeon).", "r²SCAN+SOC single point with band energies (18 atoms, 48 k-points, with a search for the band edges over many further k-points): 9 s on 16 vCPUs (AMD EPYC).", "r²SCAN+SOC single point with independent-particle optics (18 atoms, 75 k-points, 4,800-point k-mesh for the optics, 254 bands): 20 min on 16 vCPUs (Intel Xeon).", "r²SCAN single point with independent-particle optics (18 atoms, 75 k-points, 4,800-point k-mesh for the optics, 127 bands): 53 s on 16 vCPUs (AMD EPYC).", "r²SCAN single point with independent-particle optics (18 atoms, 75 k-points, 127 bands, k·p interpolation between the k-points): 59 s on 4 vCPUs (Intel Xeon).", "Together these used 6.0 vCPU-hours."]}}